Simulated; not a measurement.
{"material": "amorphous Ge₂₆Se₅₆Te₁₈", "nominal_atomic_percent": {"Ge": 26.0, "Se": 56.0, "Te": 18.0}, "how_its_cells_were_made": "A learned potential (a NEP) cooled 6 melts of about 100 atoms (starting temperature 1200 K) at 0.7 K/ps, under 0.3 GPa, and another, PET-MAD, annealed them. VASP, in r²SCAN+rVV10 without spin, then relaxed each glass's atoms and volume at 0 K. The melts were cooled under a load, which was chosen to bring six trial glasses near their measured densities. So fast a quench leaves more disorder than a real glass has, and the composition may really crystallise or unmix.", "cell": "Number 1 of 6. One cell's values scatter about the glass's.", "atoms_in_the_cell": {"Ge": 26, "Se": 56, "Te": 18}, "structure": {"method": "A learned potential's quench, last relaxed in r²SCAN+rVV10 by our DFT code.", "cubic_cell_side_angstrom": 14.707, "positions_angstrom": {"Ge": [[9.65, 5.35, 3.19], [12.91, 3.02, 8.64], [4.1, 1.7, 3.62], [2.91, 10.98, 6.96], [11.47, 0.27, 1.36], [6.38, 11.05, 6.27], [14.69, 8.44, 1.82], [1.8, 3.2, 8.96], [11.67, 14.0, 5.44], [2.48, 14.19, 12.43], [12.65, 0.61, 8.13], [2.44, 10.95, 3.12], [12.29, 9.35, 8.51], [7.67, 6.12, 14.56], [6.35, 4.52, 3.79], [4.33, 8.1, 14.23], [1.88, 10.99, 14.23], [12.9, 5.91, 1.68], [0.88, 8.88, 7.92], [7.69, 7.94, 4.67], [0.36, 3.51, 5.81], [9.32, 11.44, 4.8], [7.54, 2.66, 9.41], [4.78, 2.26, 0.48], [7.36, 14.15, 10.82], [8.72, 13.03, 1.22]], "Se": [[4.44, 9.7, 2.74], [5.79, 12.3, 4.28], [5.53, 1.76, 5.56], [2.62, 14.61, 10.08], [6.14, 6.8, 3.25], [13.1, 4.42, 6.76], [9.63, 0.23, 11.03], [11.65, 11.69, 4.83], [11.09, 3.96, 9.85], [11.63, 11.61, 8.17], [12.82, 1.96, 0.62], [4.55, 13.57, 13.4], [8.73, 9.66, 3.34], [10.38, 7.95, 8.53], [8.5, 2.3, 11.6], [6.98, 11.82, 0.19], [12.63, 12.97, 0.91], [6.63, 4.09, 14.41], [8.55, 11.53, 7.03], [6.7, 8.29, 14.28], [2.55, 12.38, 5.03], [12.33, 8.19, 2.03], [10.68, 0.58, 3.68], [9.4, 6.87, 1.42], [0.18, 9.33, 14.33], [9.33, 0.39, 0.3], [5.8, 4.03, 6.05], [7.01, 11.8, 11.05], [5.03, 0.2, 2.12], [5.63, 4.06, 9.55], [1.18, 11.17, 8.56], [0.07, 2.8, 3.57], [0.98, 12.3, 12.47], [8.38, 11.53, 12.94], [2.54, 5.38, 8.21], [11.84, 4.43, 3.19], [3.54, 6.35, 12.84], [14.57, 3.26, 10.34], [9.43, 6.46, 5.32], [1.99, 12.48, 1.37], [1.44, 1.81, 7.09], [3.48, 2.1, 10.27], [10.45, 0.03, 7.35], [3.32, 7.89, 1.68], [0.54, 9.71, 3.7], [0.56, 6.12, 2.0], [3.97, 10.27, 13.34], [4.92, 11.73, 8.0], [13.83, 14.56, 6.16], [4.34, 3.87, 2.57], [2.84, 8.64, 6.56], [12.88, 5.19, 14.1], [8.32, 3.39, 3.13], [13.57, 8.62, 6.66], [2.43, 2.98, 14.63], [6.29, 8.67, 6.42]], "Te": [[8.03, 13.6, 3.81], [13.39, 14.3, 10.43], [9.3, 5.63, 12.52], [2.08, 5.4, 5.67], [10.91, 3.63, 14.04], [11.45, 12.33, 10.6], [6.63, 0.38, 8.51], [0.53, 7.39, 10.01], [9.28, 4.09, 8.07], [13.65, 9.55, 10.74], [6.14, 0.78, 12.73], [1.03, 1.0, 13.92], [9.48, 9.04, 10.65], [10.68, 11.33, 1.02], [4.23, 7.45, 10.64], [1.65, 0.84, 3.5], [6.66, 6.4, 10.05], [11.13, 7.7, 12.41]]}}, "density": {"method": "The volume that VASP's r²SCAN+rVV10 gave after the learned potential's quench.", "known_error": "It was about 4% under the measured density in 32 chalcogenide glasses and films.", "g_per_cm3": 4.49}, "thermal_conductivity": {"method": "Calculated by the harmonic theory of Allen and Feldman, in r²SCAN+rVV10 without spin, by our plane-wave PAW DFT code. That relaxed the cell's atoms again at its volume, to 0.003 eV/Å, and found its force constants by perturbation theory, at 300 eV and Γ. They were interpolated to 4×4×4 wavevectors, with the long-ranged forces of the Born charges. A mode's diffusivity sums its couplings to the others by the heat flux, and we gave that sum's delta function a Gaussian's standard deviation of 0.36 meV, which is four spacings of the lower half of the modes. The modes have Bose–Einstein statistics, and the structure is frozen at every temperature. Anharmonicity, the long free paths of sound waves, any electrons' heat and a film's interfaces are left out.", "known_error": "It usually reads low, and it failed its check on changes. For about 35 chalcogenide glasses and films at room temperature, it gave a median of about 0.75 of the measured value, and 0.6 to 1.15 for eight in ten. Most bulk selenides read about 0.7, as did Ge₂Sb₂Te₅, the best-measured film, while one laboratory's films and two Te-rich glasses mostly read high. It followed the changes among bulk Ge–Ga–Se glasses, but among like tellurides it did worse than assuming none. Other temperatures are unchecked, and many such glasses soften or crystallise below 600 K.", "cautions": ["Some of these results are doubtful; see the notes after them."], "at_300_k_w_per_m_k": 0.127, "along_x_y_and_z_at_300_k_w_per_m_k": [0.147, 0.122, 0.113], "by_temperature_w_per_m_k": {"100 K": 0.116, "150 K": 0.122, "200 K": 0.125, "250 K": 0.127, "300 K": 0.127, "400 K": 0.128, "500 K": 0.129, "600 K": 0.129}, "notes_on_the_results": {"cautions": ["In this cell, some interpolated modes away from Γ are imaginary, and are left out."]}}, "dielectric_response": {"method": "Perturbation theory in r²SCAN+rVV10 by our DFT code, on one shifted k-point, with the ions' part from the harmonic modes at Γ. One soft mode can dominate that part in a cell.", "known_error": "These weren't checked against measurements, and defect levels in a quenched cell's gap can inflate them. In 99 chalcogenide cells the electronic constant was a median 6% above that of a method in VASP, and the static one 9%.", "electronic_dielectric_constant": 8.13, "static_dielectric_constant": 11.8, "mean_born_charges_e": {"Ge": 2.4, "Se": -1.15, "Te": 0.1}}, "run_times": ["r²SCAN+rVV10 relaxation, perturbation theory with a field and Allen–Feldman sums in our DFT code (100 atoms): 1,250 s on 16 vCPUs (AMD EPYC)."]}